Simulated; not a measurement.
{"formula": "Rh", "space_group": "Fm-3m", "property": "the elastic constants, and the bulk, shear and Young's moduli", "method": {"name": "small strains, starting from the crystal as relaxed in vdW-DF2", "program": "VASP 6.6.1", "run_in": "vdW-DF2", "as_run": ["VASP strained the relaxed crystal, in vdW-DF2."], "in_general": "The cell is strained slightly along each independent direction, its atoms are relaxed, and the elastic constants are read from the stresses, in the ground state's own method and magnetic order. The moduli are Hill's means for a dense polycrystal at 0 K. They say how a perfect crystal gives at first, and nothing of when it yields or breaks. Our DFT code, VASP or ABINIT gives the forces and stresses, and our own scripts fit the constants to them. Outside our DFT code they also relax the atoms, and they correct VASP's stress for its cutoff."}, "notes": ["VASP strained the relaxed crystal, in vdW-DF2."], "structure": {"cell": {"a": 3.947}, "sites": [["Rh", "4a", 0, 0, 0]], "relaxed_in": "vdW-DF2", "starting_structure": "a measured one from the Crystallography Open Database"}, "values": {"bulk_modulus_in_GPa": 192, "shear_modulus_in_GPa": 109, "Young's_modulus_in_GPa": 275}, "notes_on_the_results": {"notes": ["Elastic constants in GPa (atoms relaxed under strains of about 2%): C₁₁ = 304, C₁₂ = 137, C₄₄ = 130.", "A polycrystal, by Hill's mean: bulk modulus 192 GPa, shear modulus 109 GPa, Young's modulus 275 GPa, Poisson's ratio 0.26."]}, "run_times": {"this_calculation": ["The learned potential PET-OMat, finite-difference Hessian to precondition DFT's relaxation, 2 runs (1 atom): 1 s each on 4 vCPUs.", "VASP, vdW-DF2 relaxation in a fixed cell for the elastic constants, 2 runs (1 atom, 29×29×29 k-mesh, 1 step): 54 to 94 s each on 16 vCPUs.", "Together these used 40 vCPU-minutes."]}}